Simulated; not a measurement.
{"material": "Al₃Sc(111) on N-ended TaN(10−12) (tungsten carbide structure)", "family": "metal films on ceramics with which they would react", "design": {"metal": "Al3Sc(111)", "substrate": "theta-TaN(10-12):N"}, "interface": "Al₃Sc(111) on N-ended TaN(10−12) (tungsten carbide structure)", "metal_structure": "L1₂", "model": "A clean film on a clean face, at 0 K. It is strained to a common cell with at least six of its atoms to a layer, and never to a smaller one or a multiple of that, even where the two lattices match, so it usually meets the face at many different sites. The work of adhesion is the work to part them, or twice the metal's surface energy if that is less. The contact angle follows from it by the Young–Dupré equation.", "method": "r²SCAN+rVV10 with PAW at 450 eV, in the DFT code. The learned potential PET-MAD searched for the face's reconstruction and the film's placing, and DFT relaxed the lowest that it found, with the ceramic's lower half held and the film's outer layers rigid. There is no dipole correction. Each material's crystal and surface energy, and an insulator's band edges, were calculated once beforehand, and aren't among this design's timed runs.", "check_against_measurements": {"summary": "This method failed its check. On 45 pairs that would react, changes in the work of adhesion were 1.3 J/m² from those of liquid drops, mostly read at second hand, where 0.45 was allowed and predicting none gives 0.94. Under half of the large changes had the right sign. The drops' works were divided by 0.78, for temperature. A real drop lies on the products of its reaction, while this film lies on the unreacted crystal. The angle was not scored, and the height and any barrier are unchecked.", "properties": {}}, "warnings": ["This face's ending names its highest atoms, or an ionic crystal's highest cation, which needn't make up its whole outer plane.", "The film is perfectly ordered, and none of its elements is let gather at a face. Its contact angle is only formal."], "work_of_adhesion_J_per_m2": 2.76, "work_to_part_J_per_m2": 2.76, "work_to_part_before_sides_relax_J_per_m2": 5.02, "work_to_part_by_PET_MAD_J_per_m2": 2.54, "given_back_as_sides_relax_J_per_m2": {"film": 0.82, "ceramic": 1.45}, "contact_angle_degrees": 33, "metal_surface_energy_J_per_m2": 1.5, "ceramic_surface_energy_mean_of_both_faces_J_per_m2": 3.75, "first_layer_above_highest_ceramic_atom_angstrom": 1.24, "first_layer_to_nearest_ceramic_atom": {"Al–N": {"least_angstrom": 1.86, "mean_angstrom": 2.27, "film_atoms": 12, "film_atoms_near_the_least": 9, "near_means_within_angstrom": 0.35}, "Al–Ta": {"least_angstrom": 2.57, "mean_angstrom": 2.82, "film_atoms": 12, "film_atoms_near_the_least": 9, "near_means_within_angstrom": 0.35}, "Sc–N": {"least_angstrom": 2.06, "mean_angstrom": 2.2, "film_atoms": 4, "film_atoms_near_the_least": 4, "near_means_within_angstrom": 0.35}, "Sc–Ta": {"least_angstrom": 2.6, "mean_angstrom": 2.89, "film_atoms": 4, "film_atoms_near_the_least": 1, "near_means_within_angstrom": 0.35}}, "in_the_top_angstrom_of_a_cell_of_the_bare_face": "1 N and 1 Ta", "area_angstrom2": 119.7, "film_principal_strains": [0.0262, 0.0114], "angle_as_laid_between_film_shortest_in_plane_bond_and_face_shortest_repeat_degrees": 29.6, "k_mesh": [4, 2, 1], "crystals": ["TaN is indexed in P-6m2, with a = 2.930 Å, c = 2.880 Å, as DFT relaxed it. It started from the Crystallography Open Database's entry 1538016, which PET-MAD relaxed first.", "Al₃Sc is indexed in Pm-3m, with a = 4.079 Å, as DFT relaxed it. It started from the Materials Project's entry mp-2121, which PET-MAD relaxed first."], "structure_relaxed_by_PET_MAD": {"cell_angstrom": [[5.214, 2.618, 0.0], [-9.203, 18.328, 0.0], [0.0, 0.0, 27.805]], "elements": ["N", "N", "N", "N", "N", "N", "N", "Ta", "Ta", "Ta", "Ta", "Ta", "Ta", "Ta", "N", "N", "N", "N", "N", "N", "N", "Ta", "Ta", "Ta", "Ta", "Ta", "Ta", "Ta", "N", "N", "N", "N", "N", "N", "N", "Ta", "Ta", "Ta", "Ta", "Ta", "Ta", "Ta", "N", "N", "N", "N", "N", "N", "N", "Ta", "Ta", "Ta", "Ta", "Ta", "Ta", "Ta", "N", "N", "N", "N", "N", "N", "N", "Ta", "Ta", "Ta", "Ta", "Ta", "Ta", "Ta", "N", "N", "N", "N", "N", "N", "N", "Ta", "Ta", "Ta", "Ta", "Ta", "Ta", "Ta", "N", "N", "N", "N", "N", "N", "N", "Ta", "Ta", "Ta", "Ta", "Ta", "Ta", "Ta", "Al", "Al", "Al", "Al", "Al", "Al", "Al", "Al", "Al", "Al", "Al", "Al", "Sc", "Sc", "Sc", "Sc", "Al", "Al", "Al", "Al", "Al", "Al", "Al", "Al", "Al", "Al", "Al", "Al", "Sc", "Sc", "Sc", "Sc", "Al", "Al", "Al", "Al", "Al", "Al", "Al", "Al", "Al", "Al", "Al", "Al", "Sc", "Sc", "Sc", "Sc", "Al", "Al", "Al", "Al", "Al", "Al", "Al", "Al", "Al", "Al", "Al", "Al", "Sc", "Sc", "Sc", "Sc"], "positions_angstrom": [[-2.028, 16.89, 13.588], [-0.786, 14.235, 13.753], [0.538, 11.623, 13.708], [1.751, 9.191, 13.734], [3.054, 6.591, 13.747], [4.505, 3.967, 13.642], [-3.433, 19.551, 13.705], [-3.987, 17.614, 12.917], [-2.706, 15.011, 12.916], [-1.453, 12.355, 12.948], [-0.143, 9.768, 12.845], [1.158, 7.174, 12.939], [2.536, 4.576, 12.929], [3.989, 2.023, 12.884], [-4.568, 14.031, 12.367], [-3.305, 11.435, 12.329], [-2.033, 8.817, 12.38], [-0.689, 6.24, 12.323], [0.632, 3.648, 12.405], [2.004, 1.052, 12.413], [-5.867, 16.707, 12.325], [-6.497, 14.762, 11.712], [-5.211, 12.084, 11.69], [-3.926, 9.516, 11.699], [-2.6, 6.879, 11.697], [-1.304, 4.318, 11.708], [0.056, 1.697, 11.703], [-7.789, 17.373, 11.753], [-3.291, 16.362, 11.229], [-1.987, 13.743, 11.245], [-0.692, 11.134, 11.225], [0.629, 8.507, 11.224], [1.946, 5.91, 11.248], [3.281, 3.302, 11.229], [-4.584, 19.005, 11.244], [-5.219, 17.051, 10.388], [-3.914, 14.414, 10.399], [-2.609, 11.8, 10.394], [-1.31, 9.179, 10.383], [0.016, 6.571, 10.391], [1.335, 3.962, 10.414], [2.669, 1.345, 10.416], [-5.867, 13.435, 9.978], [-4.566, 10.816, 9.974], [-3.253, 8.203, 9.979], [-1.94, 5.587, 9.975], [-0.613, 2.983, 9.986], [0.72, 0.362, 9.998], [-7.182, 16.067, 9.983], [-2.585, 16.733, 9.161], [-1.27, 14.115, 9.161], [0.044, 11.497, 9.161], [1.359, 8.878, 9.161], [2.674, 6.26, 9.161], [3.988, 3.642, 9.161], [-3.9, 19.352, 9.161], [-4.526, 15.759, 8.696], [-3.211, 13.14, 8.696], [-1.896, 10.522, 8.696], [-0.582, 7.904, 8.696], [0.733, 5.286, 8.696], [2.048, 2.667, 8.696], [-5.84, 18.377, 8.696], [-6.475, 16.419, 7.897], [-5.16, 13.801, 7.897], [-3.846, 11.183, 7.897], [-2.531, 8.564, 7.897], [-1.216, 5.946, 7.897], [0.098, 3.328, 7.897], [1.413, 0.71, 7.897], [-1.89, 15.442, 7.48], [-0.575, 12.824, 7.48], [0.74, 10.206, 7.48], [2.054, 7.588, 7.48], [3.369, 4.969, 7.48], [-4.519, 20.679, 7.48], [-3.204, 18.061, 7.48], [-3.85, 16.098, 6.587], [-2.535, 13.48, 6.587], [-1.22, 10.862, 6.587], [0.094, 8.243, 6.587], [1.409, 5.625, 6.587], [2.724, 3.007, 6.587], [-5.164, 18.716, 6.587], [-5.818, 15.11, 6.297], [-4.504, 12.492, 6.297], [-3.189, 9.873, 6.297], [-1.874, 7.255, 6.297], [-0.56, 4.637, 6.297], [0.755, 2.019, 6.297], [-7.133, 17.728, 6.297], [-7.781, 15.762, 5.5], [-6.466, 13.143, 5.5], [-5.152, 10.525, 5.5], [-3.837, 7.907, 5.5], [-2.522, 5.289, 5.5], [-1.208, 2.67, 5.5], [-9.096, 18.38, 5.5], [1.914, 5.527, 15.337], [-7.296, 17.308, 15.097], [-2.264, 14.069, 15.377], [-2.649, 8.489, 14.168], [3.643, 3.411, 15.28], [-4.817, 16.172, 15.215], [0.257, 12.942, 15.096], [-0.354, 7.016, 15.293], [1.877, 1.476, 14.333], [-2.298, 17.269, 15.379], [-2.446, 11.343, 15.294], [2.65, 8.147, 15.124], [-0.209, 3.459, 14.396], [-4.754, 18.96, 15.484], [-5.052, 13.445, 14.324], [0.14, 9.877, 15.482], [-1.041, 5.429, 17.471], [3.73, 2.163, 17.684], [-5.681, 14.53, 17.453], [-0.848, 11.4, 17.582], [1.296, 3.81, 17.48], [-2.938, 18.869, 17.618], [-3.348, 12.897, 17.568], [1.756, 9.709, 17.654], [3.916, 5.201, 17.454], [-5.597, 17.484, 17.659], [-0.633, 14.259, 17.554], [-0.925, 8.381, 17.659], [1.499, 6.859, 17.674], [1.13, 0.858, 17.396], [-3.108, 15.86, 17.653], [-3.4, 9.961, 17.556], [0.421, 2.371, 19.949], [-3.874, 17.426, 19.949], [-4.18, 11.535, 19.949], [0.728, 8.262, 19.949], [3.182, 6.626, 19.949], [-6.328, 19.063, 19.949], [-1.42, 15.79, 19.949], [-1.726, 9.899, 19.949], [0.575, 5.317, 19.949], [-3.72, 20.372, 19.949], [-4.027, 14.481, 19.949], [0.881, 11.208, 19.949], [3.028, 3.68, 19.949], [-6.481, 16.117, 19.949], [-1.573, 12.844, 19.949], [-1.88, 6.953, 19.949], [2.262, 5.208, 22.305], [-7.248, 17.644, 22.305], [-2.34, 14.372, 22.305], [-2.646, 8.48, 22.305], [4.716, 3.571, 22.305], [-4.794, 16.008, 22.305], [0.114, 12.735, 22.305], [-0.192, 6.844, 22.305], [2.108, 2.262, 22.305], [-2.187, 17.317, 22.305], [-2.493, 11.426, 22.305], [2.415, 8.153, 22.305], [-0.346, 3.898, 22.305], [-4.64, 18.954, 22.305], [-4.947, 13.062, 22.305], [-0.039, 9.79, 22.305]]}, "structure_relaxed_by_DFT": {"cell_angstrom": [[5.214, 2.618, 0.0], [-9.203, 18.328, 0.0], [0.0, 0.0, 27.805]], "elements": ["N", "N", "N", "N", "N", "N", "N", "Ta", "Ta", "Ta", "Ta", "Ta", "Ta", "Ta", "N", "N", "N", "N", "N", "N", "N", "Ta", "Ta", "Ta", "Ta", "Ta", "Ta", "Ta", "N", "N", "N", "N", "N", "N", "N", "Ta", "Ta", "Ta", "Ta", "Ta", "Ta", "Ta", "N", "N", "N", "N", "N", "N", "N", "Ta", "Ta", "Ta", "Ta", "Ta", "Ta", "Ta", "N", "N", "N", "N", "N", "N", "N", "Ta", "Ta", "Ta", "Ta", "Ta", "Ta", "Ta", "N", "N", "N", "N", "N", "N", "N", "Ta", "Ta", "Ta", "Ta", "Ta", "Ta", "Ta", "N", "N", "N", "N", "N", "N", "N", "Ta", "Ta", "Ta", "Ta", "Ta", "Ta", "Ta", "Al", "Al", "Al", "Al", "Al", "Al", "Al", "Al", "Al", "Al", "Al", "Al", "Sc", "Sc", "Sc", "Sc", "Al", "Al", "Al", "Al", "Al", "Al", "Al", "Al", "Al", "Al", "Al", "Al", "Sc", "Sc", "Sc", "Sc", "Al", "Al", "Al", "Al", "Al", "Al", "Al", "Al", "Al", "Al", "Al", "Al", "Sc", "Sc", "Sc", "Sc", "Al", "Al", "Al", "Al", "Al", "Al", "Al", "Al", "Al", "Al", "Al", "Al", "Sc", "Sc", "Sc", "Sc"], "positions_angstrom": [[-1.995, 16.898, 13.584], [-0.757, 14.219, 13.768], [0.59, 11.621, 13.724], [1.782, 9.221, 13.746], [3.076, 6.606, 13.748], [4.528, 3.995, 13.632], [-3.413, 19.571, 13.686], [-3.97, 17.589, 12.92], [-2.675, 15.012, 12.916], [-1.426, 12.336, 12.937], [-0.122, 9.775, 12.826], [1.16, 7.186, 12.926], [2.557, 4.595, 12.915], [4.026, 2.054, 12.861], [-4.574, 14.035, 12.355], [-3.279, 11.442, 12.333], [-2.003, 8.83, 12.371], [-0.664, 6.245, 12.326], [0.638, 3.653, 12.389], [2.0, 1.048, 12.388], [-5.864, 16.694, 12.319], [-6.486, 14.764, 11.684], [-5.187, 12.084, 11.68], [-3.903, 9.521, 11.679], [-2.58, 6.888, 11.682], [-1.289, 4.329, 11.694], [0.073, 1.706, 11.677], [-7.775, 17.375, 11.721], [-3.266, 16.372, 11.233], [-1.966, 13.752, 11.239], [-0.662, 11.146, 11.214], [0.658, 8.518, 11.215], [1.966, 5.923, 11.245], [3.3, 3.327, 11.221], [-4.557, 19.007, 11.245], [-5.203, 17.056, 10.385], [-3.898, 14.415, 10.393], [-2.593, 11.805, 10.387], [-1.296, 9.183, 10.373], [0.03, 6.578, 10.385], [1.346, 3.973, 10.4], [2.683, 1.355, 10.406], [-5.853, 13.441, 9.986], [-4.542, 10.824, 9.988], [-3.237, 8.208, 9.988], [-1.918, 5.6, 9.988], [-0.602, 2.991, 9.99], [0.735, 0.366, 9.998], [-7.161, 16.074, 9.991], [-2.585, 16.733, 9.161], [-1.27, 14.115, 9.161], [0.044, 11.497, 9.161], [1.359, 8.878, 9.161], [2.674, 6.26, 9.161], [3.988, 3.642, 9.161], [-3.9, 19.352, 9.161], [-4.526, 15.759, 8.696], [-3.211, 13.14, 8.696], [-1.896, 10.522, 8.696], [-0.582, 7.904, 8.696], [0.733, 5.286, 8.696], [2.048, 2.667, 8.696], [-5.84, 18.377, 8.696], [-6.475, 16.419, 7.897], [-5.16, 13.801, 7.897], [-3.846, 11.183, 7.897], [-2.531, 8.564, 7.897], [-1.216, 5.946, 7.897], [0.098, 3.328, 7.897], [1.413, 0.71, 7.897], [-1.89, 15.442, 7.48], [-0.575, 12.824, 7.48], [0.74, 10.206, 7.48], [2.054, 7.588, 7.48], [3.369, 4.969, 7.48], [-4.519, 20.679, 7.48], [-3.204, 18.061, 7.48], [-3.85, 16.098, 6.587], [-2.535, 13.48, 6.587], [-1.22, 10.862, 6.587], [0.094, 8.243, 6.587], [1.409, 5.625, 6.587], [2.724, 3.007, 6.587], [-5.164, 18.716, 6.587], [-5.818, 15.11, 6.297], [-4.504, 12.492, 6.297], [-3.189, 9.873, 6.297], [-1.874, 7.255, 6.297], [-0.56, 4.637, 6.297], [0.755, 2.019, 6.297], [-7.133, 17.728, 6.297], [-7.781, 15.762, 5.5], [-6.466, 13.143, 5.5], [-5.152, 10.525, 5.5], [-3.837, 7.907, 5.5], [-2.522, 5.289, 5.5], [-1.208, 2.67, 5.5], [-9.096, 18.38, 5.5], [1.964, 5.526, 15.316], [-7.21, 17.364, 14.998], [-2.274, 14.043, 15.346], [-2.6, 8.555, 14.149], [3.69, 3.413, 15.26], [-4.765, 16.183, 15.212], [0.282, 12.989, 15.045], [-0.3, 7.034, 15.316], [1.944, 1.509, 14.272], [-2.299, 17.346, 15.359], [-2.38, 11.332, 15.298], [2.738, 8.162, 15.044], [-0.157, 3.452, 14.342], [-4.675, 18.997, 15.445], [-5.16, 13.527, 14.26], [0.23, 9.92, 15.398], [-1.056, 5.471, 17.481], [3.752, 2.177, 17.671], [-5.657, 14.54, 17.45], [-0.816, 11.384, 17.598], [1.303, 3.865, 17.525], [-2.926, 18.9, 17.614], [-3.304, 12.914, 17.59], [1.73, 9.734, 17.662], [3.919, 5.228, 17.444], [-5.573, 17.514, 17.637], [-0.627, 14.268, 17.55], [-0.92, 8.425, 17.636], [1.501, 6.891, 17.642], [1.135, 0.898, 17.341], [-3.075, 15.872, 17.608], [-3.398, 9.989, 17.5], [0.429, 2.397, 19.931], [-3.866, 17.452, 19.931], [-4.172, 11.561, 19.931], [0.736, 8.288, 19.931], [3.19, 6.652, 19.931], [-6.32, 19.089, 19.931], [-1.412, 15.816, 19.931], [-1.718, 9.925, 19.931], [0.582, 5.343, 19.931], [-3.712, 20.398, 19.931], [-4.019, 14.507, 19.931], [0.889, 11.234, 19.931], [3.036, 3.706, 19.931], [-6.473, 16.143, 19.931], [-1.565, 12.87, 19.931], [-1.872, 6.979, 19.931], [2.27, 5.234, 22.286], [-7.24, 17.671, 22.286], [-2.332, 14.398, 22.286], [-2.638, 8.507, 22.286], [4.724, 3.597, 22.286], [-4.786, 16.034, 22.286], [0.122, 12.761, 22.286], [-0.184, 6.87, 22.286], [2.116, 2.288, 22.286], [-2.179, 17.343, 22.286], [-2.485, 11.452, 22.286], [2.423, 8.179, 22.286], [-0.338, 3.925, 22.286], [-4.633, 18.98, 22.286], [-4.939, 13.089, 22.286], [-0.031, 9.816, 22.286]]}, "notes_on_the_results": {"warnings": ["By PET-MAD's energies of known phases, these two would react, by 0.23 eV an atom. This is their contact before any new phase has grown."]}, "run_times": ["search of a film's placings with PET-MAD (162 atoms): 206 s on 16 vCPUs (AMD EPYC).", "r²SCAN+rVV10 relaxation of a slab, 5 runs (64 to 162 atoms): 70 to 1,321 s each on 16 vCPUs (AMD EPYC, Intel Xeon)."]}